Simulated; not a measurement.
{"property": "core-level binding energies and their shifts (XPS)", "surface": "amorphous SiO₂ with 2.1 OSiMe₃ and 2.1 OH per nm²", "species": "The face's own top atoms, with nothing added.", "structure_from": "r²SCAN+rVV10 in our DFT code relaxed it.", "series": ["Core levels of amorphous SiO₂, changing how the surface is ended"], "slab": "The slab was cut from a glass that the learned potential PET-MAD-S 1.6 quenched from the melt, and that r²SCAN+rVV10 relaxed to zero stress. Its lower part is held, and the cut bonds there are capped with H or OH. That potential chose which silanols to condense, and annealed the top, and r²SCAN+rVV10 then chose among several forms. SiMe₃ took the place of H in half of the silanols. Here its cell has 60 O, 32 Si, 36 H and 9 C in all, on 1.45 nm². This is one patch of 1.5 nm² of one glass, whose sites differ from each other and from other patches'. It has strained small rings, and hollows about 5 Å deep. The clean face is metastable, as a rearranged form of a slab of 137 atoms lies about 0.1 eV lower in r²SCAN+rVV10.", "definition": "A binding energy is the energy that takes one electron out of that atom's core shell, with the other electrons relaxed and the nuclei held, as in the main line of an X-ray photoelectron spectrum (XPS). It counts from the clean face's vacuum level, with the substrate's own lines held where they are on the clean face, as spectra are aligned in practice. A measured spectrum counts from the sample's Fermi level, and so lies several eV lower, so it's the distances between the lines here, the substrate's included, that compare with one. A shift is this line less the other, so that a positive one is a higher binding energy. Its initial-state part is the change in the depth of the shell's Kohn–Sham level without a hole, and its final-state part is the rest, which is negative where the hole is better screened. Satellites, multiplets and vibrations are left out.", "method": "Plane-wave PAW DFT in VASP 6.6.1, in r²SCAN, HSE06 and PBEsol, all on that one structure, with a cutoff of 450 eV, real-space projectors, Gaussian smearing of 0.05 eV, the Γ point, and the Coulomb kernel cut off across the vacuum. The PAW files are O, Si_GW, H and C. Each energy is the difference of two self-consistent total energies, with and without the hole (ΔSCF). The hole is spherical and has no spin, and the rest of the core is frozen. The runs have no spin. The electron leaves the slab. Our own classical correction turns the thin slab, with a hole in every cell, into a thick solid with one hole. It treats the hole as a charge in a layered dielectric (after Komsa and Pasquarello, Phys. Rev. Lett. 110, 095505, 2013), whose permittivity is the slab's own answer to a field in r²SCAN. With a hole the bands' fillings are held, with few or no empty bands, so VASP's warnings of too few bands and of their order are expected. The energy is minimised until a step gains under 3 meV, or for at most 16 steps (twice, if those still gain over 30), in PBEsol from the ground state's orbitals, and then in each other functional from the last one's. That aims at the state which grows out of the ground state, though where the hole pulls an empty level down, electrons can drift into it. Charges are Bader's, from critic2, and count the hole's own. They're only a rough guide to a shift, since a hole makes its atom's basin swell, and the border between two atoms of one element moves easily. A bond here is a distance within about 0.4 Å of the sum of two covalent radii.", "scale": "The calculation gives only differences, so each functional is made to match one measured line of each element, which no shift depends on: C 1s at 290.84 eV in CH4 gas (as given by Wang and Chong, 2025); Si 2p3/2 at 107.1 eV in SiH4 gas (our estimate from the 107.3 eV that Ozaki et al., 2016 give for Si 2p, which we take for the doublet's centre); O 1s at 539.9 eV in H2O gas (as given by Ozaki et al., 2016).", "known_errors": "Our lab check was on OH, water and small molecules on oxides, half of them on TiO₂. r²SCAN missed 14 measured shifts between two lines of one element in one sample by 0.30 eV on average, or 11% of their mean size (HSE06 by 0.31 eV and PBEsol by 0.29 eV), and by 1.1 at most, and had the right sign in 14 of the 14 of 0.2 eV or more. It missed 4 distances between lines of unlike elements by 0.34 eV on average, or 0.16% (HSE06 by 0.26 eV and PBEsol by 0.53 eV), and by 0.5 at most. That met our own marks. It had no case like this one, with such a species on this sort of substrate, so these values' errors may be larger. On the molecules by which we chose the PAW files, r²SCAN's shifts differed on average from those of all-electron PySCF, whose whole core relaxes, by 0.05 eV for C (1%; 10 molecules; 0.03 eV in the final-state part alone), 0.18 eV for Si (7%; 6 molecules; 0.11 eV in the final-state part alone) and 0.03 eV for O (2%; 8 molecules; 0.05 eV in the final-state part alone). In tests on a few insulators and semiconductors, a line moved by 0.03 eV on average and 0.16 at most with the holes twice as far apart, at the same coverage (21 holes, in PBEsol); by 0.03 eV on average and 0.10 at most with a thicker slab (9 holes, in PBEsol); by 0.01 eV on average and 0.08 at most with a finer k-mesh (15 holes, in PBEsol); by 0.03 eV on average and 0.13 at most with a cutoff of 600 eV and exact projectors (9 holes, in r²SCAN). Between our thin slabs of one compound, the distance of the substrate's own lines from each other varies by up to about 0.4 eV (0.7 in SrTiO₃). A line also depends on its structure: bonds 0.02 Å shorter moved one molecule's Hf 4f by 0.22 eV.", "substrate": {"about": "Its own lines are of a hole on one atom near the clean slab's middle, which is only 7 Å under its outermost atoms, moved by their initial-state shifts to the mean of that element's atoms there.", "binding_energy_eV": {"Si 2p3/2": {"r²SCAN": 108.38, "HSE06": 108.42, "PBEsol": 108.13}, "O 1s": {"r²SCAN": 537.58, "HSE06": 537.54, "PBEsol": 537.54}}, "standard_deviation_of_those_atoms'_levels_in_r²SCAN_eV": {"Si": 0.18, "O": 0.16}, "electronic_permittivity_in_the_slab's_middle_in_r²SCAN": 2.3}, "lines": [{"line": "C 1s", "atom": "C1", "which_is": "C bonded to 3 H and Si", "atoms_like_it_with_itself": 9, "bond_lengths_ang": {"H": [1.09, 1.09, 1.09], "Si": [1.86]}, "height_over_the_clean_face's_outermost_heavy_atom_ang": -0.3, "binding_energy_eV": {"r²SCAN": 289.12, "HSE06": 289.14, "PBEsol": 289.13}, "in_r²SCAN": {"bader_charge_without_and_with_the_hole_e": [-0.73, -1.4], "range_of_the_like_atoms'_initial-state_shifts_from_this_one_eV": [-0.09, 0.12], "correction_for_the_hole's_images_already_included_eV": 2.52}}, {"line": "Si 2p3/2", "atom": "Si2", "which_is": "Si bonded to O and 3 C", "atoms_like_it_with_itself": 3, "bond_lengths_ang": {"O": [1.67], "C": [1.86, 1.86, 1.86]}, "height_over_the_clean_face's_outermost_heavy_atom_ang": -1.4, "binding_energy_eV": {"r²SCAN": 105.89, "HSE06": 105.91, "PBEsol": 105.82}, "shifts": [{"from": "the substrate's own line", "eV": {"r²SCAN": -2.49, "HSE06": -2.51, "PBEsol": -2.3}, "initial-state_part_in_r²SCAN_eV": -2.21, "final-state_part_in_r²SCAN_eV": -0.28}], "in_r²SCAN": {"bader_charge_without_and_with_the_hole_e": [2.91, 2.19], "range_of_the_like_atoms'_initial-state_shifts_from_this_one_eV": [-0.09, 0.19], "correction_for_the_hole's_images_already_included_eV": 2.45}}, {"line": "O 1s", "atom": "O3", "which_is": "O bonded to H and Si", "atoms_like_it_with_itself": 2, "bond_lengths_ang": {"H": [0.97], "Si": [1.6]}, "hydrogen_bonds": ["donated to O, 1.70 Å from the H"], "height_over_the_clean_face's_outermost_heavy_atom_ang": -3.2, "binding_energy_eV": {"r²SCAN": 537.1, "HSE06": 537.05, "PBEsol": 537.04}, "shifts": [{"from": "the substrate's own line", "eV": {"r²SCAN": -0.48, "HSE06": -0.5, "PBEsol": -0.51}, "initial-state_part_in_r²SCAN_eV": -0.9, "final-state_part_in_r²SCAN_eV": 0.42}], "in_r²SCAN": {"bader_charge_without_and_with_the_hole_e": [-1.5, -0.85], "range_of_the_like_atoms'_initial-state_shifts_from_this_one_eV": [0.0, 0.3], "correction_for_the_hole's_images_already_included_eV": 2.32}}, {"line": "O 1s", "atom": "O4", "which_is": "O bonded to H and Si", "atoms_like_it_with_itself": 1, "bond_lengths_ang": {"H": [0.97], "Si": [1.62]}, "hydrogen_bonds": ["donated to O, 2.24 Å from the H", "accepted from O, 2.28 Å from the H"], "height_over_the_clean_face's_outermost_heavy_atom_ang": -3.8, "binding_energy_eV": {"r²SCAN": 538.13, "HSE06": 538.1, "PBEsol": 538.04}, "shifts": [{"from": "the substrate's own line", "eV": {"r²SCAN": 0.54, "HSE06": 0.56, "PBEsol": 0.5}, "initial-state_part_in_r²SCAN_eV": 0.12, "final-state_part_in_r²SCAN_eV": 0.42}], "in_r²SCAN": {"bader_charge_without_and_with_the_hole_e": [-1.45, -0.86], "correction_for_the_hole's_images_already_included_eV": 2.27}}, {"line": "O 1s", "atom": "O5", "which_is": "O bonded to 2 Si", "atoms_like_it_with_itself": 17, "bond_lengths_ang": {"Si": [1.64, 1.64]}, "height_over_the_clean_face's_outermost_heavy_atom_ang": -4.9, "binding_energy_eV": {"r²SCAN": 537.47, "HSE06": 537.46, "PBEsol": 537.45}, "shifts": [{"from": "the substrate's own line", "eV": {"r²SCAN": -0.11, "HSE06": -0.09, "PBEsol": -0.09}, "initial-state_part_in_r²SCAN_eV": -0.18, "final-state_part_in_r²SCAN_eV": 0.07}], "in_r²SCAN": {"bader_charge_without_and_with_the_hole_e": [-1.61, -0.9], "range_of_the_like_atoms'_initial-state_shifts_from_this_one_eV": [-0.62, 0.33], "correction_for_the_hole's_images_already_included_eV": 2.24}}, {"line": "Si 2p3/2", "atom": "Si6", "which_is": "Si bonded to 4 O", "atoms_like_it_with_itself": 1, "bond_lengths_ang": {"O": [1.6, 1.62, 1.63, 1.64]}, "height_over_the_clean_face's_outermost_heavy_atom_ang": -3.9, "binding_energy_eV": {"r²SCAN": 107.62, "HSE06": 107.66, "PBEsol": 107.39}, "shifts": [{"from": "the substrate's own line", "eV": {"r²SCAN": -0.76, "HSE06": -0.77, "PBEsol": -0.74}, "initial-state_part_in_r²SCAN_eV": -0.91, "final-state_part_in_r²SCAN_eV": 0.15}], "in_r²SCAN": {"bader_charge_without_and_with_the_hole_e": [3.22, 3.48], "correction_for_the_hole's_images_already_included_eV": 2.29}}, {"line": "Si 2p3/2", "atom": "Si7", "which_is": "Si bonded to 4 O", "atoms_like_it_with_itself": 6, "bond_lengths_ang": {"O": [1.6, 1.61, 1.63, 1.65]}, "height_over_the_clean_face's_outermost_heavy_atom_ang": -4.1, "binding_energy_eV": {"r²SCAN": 108.18, "HSE06": 108.2, "PBEsol": 107.91}, "shifts": [{"from": "the substrate's own line", "eV": {"r²SCAN": -0.21, "HSE06": -0.22, "PBEsol": -0.22}, "initial-state_part_in_r²SCAN_eV": -0.16, "final-state_part_in_r²SCAN_eV": -0.05}], "in_r²SCAN": {"bader_charge_without_and_with_the_hole_e": [3.23, 3.5], "range_of_the_like_atoms'_initial-state_shifts_from_this_one_eV": [-0.36, 0.21], "correction_for_the_hole's_images_already_included_eV": 2.28}}], "agreement_of_the_functionals": {"shifts_whose_sign_they_agree_on": 5, "shifts_whose_sign_they_disagree_on": 0, "other_shifts_within_0.1_eV_of_zero_in_one_or_more": 1, "their_mean_span": "0.06 eV, or 8% of the shifts' mean size"}, "structure": {"about": "In Å, with z along the outward normal. The atoms with lines are numbered, and the slab's nearest atoms follow.", "cell_ang": [[12.048, 0.0, 0.0], [-0.184, 12.041, 0.0], [0.0, 0.0, 24.0]], "atoms": ["C1 0.00 0.00 0.00", "Si2 -1.61 5.55 -1.02", "O3 -4.09 -1.49 -2.81", "O4 -5.55 3.89 -3.41", "O5 1.30 0.85 -4.53", "Si6 -4.38 -0.10 -3.54", "Si7 -2.59 6.40 -3.74", "H -4.73 3.91 -3.92", "H -4.75 -2.15 -2.52", "H -0.63 0.89 0.01", "H 0.23 -0.25 1.04", "H 0.93 0.27 -0.50", "O -1.69 6.45 -2.42", "O -2.16 7.52 -4.81", "Si -6.74 4.88 -3.90", "O -5.56 0.73 -2.80", "O -2.98 0.71 -3.45", "O -4.13 6.75 -3.35", "O -4.73 -0.34 -5.13", "Si 0.52 -0.22 -5.50", "Si 0.50 2.14 -3.91", "O -2.38 4.90 -4.42", "Si -0.84 -1.43 -0.85", "C 0.19 5.22 -0.69", "C -2.38 6.55 0.35", "C -2.57 3.97 -1.24", "H -5.71 1.66 -3.03", "H -2.56 3.39 -0.31", "H 0.32 4.68 0.25", "H 0.75 6.15 -0.62", "H -2.40 5.98 1.28"]}, "run_times": ["the ground state of a slab in VASP, in PBEsol and then r²SCAN and then HSE06, with its answer to a field (137 atoms): 857 s on 16 vCPUs (Intel Xeon).", "a core hole of a slab in VASP, in PBEsol and then r²SCAN and then HSE06, 9 runs (137 atoms): 498 to 1,112 s each on 16 vCPUs (AMD EPYC, Intel Xeon)."]}